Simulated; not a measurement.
{"formula": "AlGeP", "space_group": "P3m1", "property": "point defect", "of": {"defect": "interstitial H"}, "method": {"name": "DD-RSH-CAM supercell at one k-point, with the atoms held where r²SCAN left them after a search in PBEsol, and corrected for its size", "program": "VASP 6.6.1, with our DFT code for the band gap and the permittivities, our DFT code for the step to the valence-band top, and pydefect 0.10.1 for the correction", "known_error": "Hydrogen's levels were 0.13 eV from measured ones on average in eight semiconductors. Any check of this hybrid's levels against measurement, here or in the notes, used r²SCAN's step from the supercell's highest filled level to the valence-band top. None was repeated with the hybrid's own step, which is used here. That step is calculated in our DFT code, and is taken to be the same in VASP."}, "notes": ["Charges from +1 to −1 were calculated, in a supercell of 54 atoms whose images lie 11.8 Å apart. There, at one mean-value k-point, away from Γ, VASP relaxed 15 defect structures with PBEsol, and then, with r²SCAN, the best at each charge that the defect held. A relaxation stops, often at its first step in the second functional, once it is predicted to gain under 4 meV more in the first or 8 meV in the second, and that gain is counted. One that runs out of steps may have up to 50 meV left. The size correction (after Kumagai and Oba) uses a static permittivity of 11.3 to 11.4 by axis.", "Only its likeliest places were calculated, so a lower one may have been missed. Only the nearest neighbours are listed, so longer bonds may be left out."], "values": {"host_band_gap_eV": 1.32, "stable_charges": [1, -1], "transition_levels": [{"charges": "+1/-1", "above_valence_band_eV": 0.68, "below_conduction_band_eV": 0.63}]}, "structure": {"cell": {"a": 3.92, "c": 9.641}, "sites": [["Al", "1a", 0, 0, 0], ["Al", "1b", "1/3", "2/3", 0.3268], ["Ge", "1a", 0, 0, 0.7411], ["Ge", "1c", "2/3", "1/3", 0.6521], ["P", "1b", "1/3", "2/3", 0.0816], ["P", "1c", "2/3", "1/3", 0.4067]], "relaxed_in": "r²SCAN", "starting_structure": "a calculated one from the Alexandria database"}, "ground_state": {"method": "r²SCAN", "program": "our DFT code", "energy_above_hull_meV_per_atom": 63, "magnetic_order": "none"}, "notes_on_the_results": {"notes": ["VASP then ran DD-RSH-CAM on two of the defect's structures and on the perfect cell, with the atoms held. Those are the states that were stable in r²SCAN or might become so, and the hybrid hasn't tested any other charge. The valence-band top is the perfect cell's highest level, moved by DD-RSH-CAM's own step from its k-point to the true top, and the gap of 1.3 eV is DD-RSH-CAM's by our DFT code. The step from the perfect cell's highest filled level to the valence-band top is 0.24 eV, by two DD-RSH-CAM runs in our DFT code on r²SCAN's structures: the perfect supercell at its one k-point, and the crystal's own cell on a k-mesh. Having only one k-point shifts that level, usually downwards through the exact exchange, and counting the step from it cancels that error. DD-RSH-CAM's share of exact exchange falls from 100% at short range to 10% at long range, which is the inverse of the crystal's electronic permittivity, and is half way between at 0.4 Å.", "As the Fermi level rises through the gap, the defect's charge goes from +1 to −1. (+1/−1) lies 0.68 eV above the valence-band top and 0.63 eV below the conduction-band bottom. It takes more than one electron at once (negative U), and there the charge 0 lies 0.59 eV higher by a hydrogen-like estimate.", "Counting from the valence-band top, the study from r²SCAN's energies, in HSE06's gap of 1.3 eV, has (+1/−1) at 0.56 eV. That puts (+1/−1) 0.73 eV below HSE06's conduction-band bottom.", "At a charge of +1, it has 1 Ge at 1.58 Å and 1 Al at 1.71 Å. At a charge of −1, it has 2 Al at 1.95 Å.", "The remaining notes are on the crystal's structure and ground state.", "At its size, the gap in r²SCAN is typically 20 to 40% too narrow, by our tests, and can be under half the real one."]}, "run_times": {"this_property": ["Our DFT code, r²SCAN DFPT permittivity and Born charges with their ground state (6 atoms, 243 k-points, 1,125-point k-mesh for the density and further k-points of its own for the field's response): 33 s on 16 vCPUs (AMD EPYC).", "Our DFT code, RPA@r²SCAN dielectric matrix at one q-point with its ground state (6 atoms, 4 k-points, 1,152 empty bands, 150 eV screening cutoff): 7 s on 16 vCPUs (AMD EPYC).", "Our DFT code, DD-RSH-CAM single point (6 atoms, 144 k-points): 29 s on 16 vCPUs (AMD EPYC).", "Our DFT code, r²SCAN single point (6 atoms, 72 k-points): 6 s on 4 vCPUs (AMD EPYC).", "Our DFT code, HSE06 single point (6 atoms, 144 k-points): 27 s on 16 vCPUs (AMD EPYC).", "Our DFT code, r²SCAN single point with band energies (6 atoms, 144 k-points, bands at 4 k-points): 5 s on 4 vCPUs (AMD EPYC).", "Our DFT code, r²SCAN DFPT Γ-point phonons, permittivity and Born charges with their ground state (6 atoms, 243 k-points, 1,125-point k-mesh for the density and further k-points of its own for the field's response): 39 s on 16 vCPUs (AMD EPYC).", "pydefect, finite-size charge corrections, 17 runs: 2 to 3 s each on 4 vCPUs, summing to 35 s.", "Our DFT code, DD-RSH-CAM single point of the perfect supercell for the step to the valence-band top (54 atoms, 1 k-point): 10 s on 16 vCPUs (Intel Xeon).", "Our DFT code, DD-RSH-CAM single point with band edges for the step to the valence-band top (6 atoms, 192 k-points): 8 s on 16 vCPUs (Intel Xeon).", "Its runs, timed or not, include those on the perfect crystal, and the semilocal search for the defect's structures."]}}